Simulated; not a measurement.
{"formula": "ZrSnO3", "space_group": "R-3", "property": "lattice thermal conductivity", "of": {"temperature_K": 300}, "method": {"name": "the phonons' Boltzmann equation with three-phonon, four-phonon and isotope scattering, and wave-like tunnelling between branches, on forces from r²SCAN+rVV10", "program": "The DFT code, phono3py 4.13 and FourPhonon 1.3, with our own scripts for the force constants", "known_error": "In our test of r²SCAN+rVV10 near 300 K on 14 crystals of layers or chains, and none of molecules, it was typically a factor of 1.4 from the measured value, and mostly too high."}, "notes": ["The conductivity is a mean over directions, for the perfect lattice as it is at 0 K, whether or not that survives to this temperature.", "The force constants were fitted to the forces in 142 randomly displaced supercells, with Born charges found by perturbation theory with r²SCAN.", "The strongest bonds set the cubic forces' share, which says little of a loosely held atom.", "The carriers' medians are weighted by the heat that each mode carries, and that of the free path needn't be the product of the other two. These medians follow whichever modes still carry the heat, so more scattering can raise them.", "Branches are counted from the lowest at each wavevector.", "The phonons' mesh has 1,089 wavevectors, and a listed mode's share of the heat is that of all its equivalent wavevectors together. The modes nearest Γ also stand for the longer waves that the mesh misses, so their shares, and those of the lowest frequencies, depend on the mesh.", "Tunnelling between branches is in the conductivity, and is left out of the shares of the heat and of the medians.", "The crystal is taken as perfectly ordered, and any mixing of its elements on one kind of site, as in a solid solution, would usually lower the conductivity, and greatly if their masses differ widely.", "Wavevectors q are in the reciprocal axes of the conventional cell.", "The values leave out spin–orbit coupling.", "The remaining notes are on the crystal's structure and ground state.", "The gap in r²SCAN+rVV10 is typically 20 to 30% too narrow, by our tests."], "caution": "Some of these results are doubtful; see the notes after them.", "structure": {"cell": {"a": 5.425, "c": 20.283}, "sites": [["Zr", "6c", 0, 0, 0.1677], ["Sn", "6c", 0, 0, 0.392], ["O", "18f", 0.0017, 0.3425, 0.5542]], "relaxed_in": "r²SCAN+rVV10", "starting_structure": "a calculated one from the Alexandria database"}, "values": {"conductivity_W_per_m_K": 11, "conductivity_by_axis_W_per_m_K": null, "isotopically_pure_conductivity_W_per_m_K": 11, "conductivity_in_100_nm_grains_W_per_m_K": 5.0, "frequency_below_which_heat_is_carried_in_100_nm_grains_cm-1": {"50%": 61, "90%": 164}, "percent_of_heat_by_the_lowest_three_branches_in_100_nm_grains": 79, "lattice_thermal_diffusivity_mm2_per_s": 5.7, "isochoric_heat_capacity_MJ_per_m3_K": 1.94, "heat_carriers": {"median_free_path_nm": 120, "median_speed_km_per_s": 3.1, "median_lifetime_ps": 40, "percent_of_heat_capacity_that_carries_half_the_heat": 0.86}, "frequency_below_which_heat_is_carried_cm-1": {"50%": 39, "90%": 99}, "percent_of_heat_by_frequency_cm-1": {"0 to 40": 51, "40 to 60": 17, "60 to 80": 16, "80 to 100": 7, "100 to 120": 2, "120 to 140": 1, "140 to 160": 1, "over 160": 5}, "percent_of_heat_by_branch": {"1": 19, "2": 27, "3": 44, "4": 2, "5": 1, "6": 1, "7 to 30": 7}, "modes_that_carry_the_most_heat": [{"branch": 3, "at": "q = (1/11, 0, 0)", "equivalent_wavevectors": 6, "frequency_cm-1": 36, "speed_km_per_s": 5.5, "lifetime_ps": 89, "percent_of_heat": 6.6}, {"branch": 3, "at": "q = (1/11, 0, 1/3)", "equivalent_wavevectors": 6, "frequency_cm-1": 37, "speed_km_per_s": 5.4, "lifetime_ps": 84, "percent_of_heat": 4.8}, {"branch": 3, "at": "q = (0, 1/11, 1/3)", "equivalent_wavevectors": 6, "frequency_cm-1": 37, "speed_km_per_s": 5.3, "lifetime_ps": 73, "percent_of_heat": 4.2}, {"branch": 2, "at": "q = (1/11, 0, 0)", "equivalent_wavevectors": 6, "frequency_cm-1": 21, "speed_km_per_s": 3.3, "lifetime_ps": 140, "percent_of_heat": 3.5}, {"branch": 2, "at": "q = (0, 1/11, 1/3)", "equivalent_wavevectors": 6, "frequency_cm-1": 23, "speed_km_per_s": 3.1, "lifetime_ps": 120, "percent_of_heat": 2.4}, {"branch": 3, "at": "q = (1/11, 0, 2/3)", "equivalent_wavevectors": 6, "frequency_cm-1": 39, "speed_km_per_s": 4.9, "lifetime_ps": 63, "percent_of_heat": 2.4}, {"branch": 3, "at": "q = (0, 1/11, 2/3)", "equivalent_wavevectors": 6, "frequency_cm-1": 39, "speed_km_per_s": 4.9, "lifetime_ps": 54, "percent_of_heat": 2.0}, {"branch": 2, "at": "q = (1/11, 0, 1/3)", "equivalent_wavevectors": 6, "frequency_cm-1": 22, "speed_km_per_s": 3.1, "lifetime_ps": 100, "percent_of_heat": 2.0}], "heat_capacity_weighted_anharmonic_linewidth_percent_of_frequency": 2.1, "cubic_forces_at_classical_thermal_displacements_percent_of_harmonic": 16, "four_phonon_percent_of_heat_carrying_phonons_scattering": 5, "tunnelling_percent_of_conductivity": 2}, "ground_state": {"method": "r²SCAN+rVV10", "program": "dft", "energy_above_hull_meV_per_atom": 165, "magnetic_order": "none"}, "notes_on_the_results": {"notes": ["The values by direction aren't settled, since the mesh of phonons is too coarse for them.", "The conductivity would be 7% higher without four-phonon scattering, and 5% lower in the relaxation-time approximation.", "Our own correction for the longest sound waves, which phono3py's mesh samples poorly, gives 12% of the conductivity.", "The grains' walls are taken to scatter every phonon. The conductivity in grains includes 0.19 W/(m K) of tunnelling, which was calculated again with the walls' scattering added to the modes' widths.", "By the fitted force constants, the lowest optical mode at Γ is 91 cm⁻¹, moving the atoms mostly along c, with 97% of its kinetic energy on Zr; and the lowest mode of the waves that double the cell, at q = (0, 0, 3/2), is 23 cm⁻¹, moving the atoms mostly perpendicular to c, with 45% of its kinetic energy on Sn, 36% on Zr and 19% on O. Under 40 cm⁻¹ the fit can be off by tens of cm⁻¹, and can hide a weak instability. A mode can be low because its atoms are heavy, so these shares needn't show which atom is held most loosely.", "A separate calculation of its harmonic spectrum, by frozen waves, found no imaginary mode at its own wavevectors."]}, "run_times": {"this_property": ["Drawing of randomly displaced supercells: 2 s on 4 vCPUs (AMD EPYC).", "r²SCAN+rVV10 single point, 67 runs: from 8 s (30 atoms, 2×2×2 k-mesh) to 50 s (50 atoms, 12 k-points) on 4 vCPUs, summing to 19 min.", "r²SCAN+rVV10 single point, 79 runs: from 5 s (50 atoms, 4 k-points) to 32 s (50 atoms, 6 k-points) on 16 vCPUs, summing to 11 min.", "r²SCAN DFPT permittivity and Born charges with their ground state (10 atoms, 81 k-points, further k-points of its own for the field's response): 10 s on 4 vCPUs (AMD EPYC 9R05).", "phono3py and FourPhonon, phonon Boltzmann transport with three-phonon scattering and randomly sampled four-phonon processes, after a fit of force constants to given forces (10 atoms, 1,089 three-phonon q-points): 4.1 min on 16 vCPUs (AMD EPYC).", "Together these used 5.2 vCPU-hours."]}}